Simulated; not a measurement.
{"material": "RuAl(110) on Ta-ended Ta₂N(10−11) (ε-Fe₂N structure)", "family": "metal films on ceramics with which they would react", "design": {"metal": "RuAl(110)", "substrate": "Ta2N(10-11):Ta"}, "interface": "RuAl(110) on Ta-ended Ta₂N(10−11) (ε-Fe₂N structure)", "metal_structure": "caesium chloride", "model": "A clean film on a clean face, at 0 K. It is strained to a common cell with at least six of its atoms to a layer, and never to a smaller one or a multiple of that, even where the two lattices match, so it usually meets the face at many different sites. The work of adhesion is the work to part them, or twice the metal's surface energy if that is less. The contact angle follows from it by the Young–Dupré equation.", "method": "r²SCAN+rVV10 with PAW at 450 eV, in the DFT code. The learned potential PET-MAD searched for the face's reconstruction and the film's placing, and DFT relaxed the lowest that it found, with the ceramic's lower half held and the film's outer layers rigid. There is no dipole correction. Each material's crystal and surface energy, and an insulator's band edges, were calculated once beforehand, and aren't among this design's timed runs.", "check_against_measurements": {"summary": "This method failed its check. On 45 pairs that would react, changes in the work of adhesion were 1.3 J/m² from those of liquid drops, mostly read at second hand, where 0.45 was allowed and predicting none gives 0.94. Under half of the large changes had the right sign. The drops' works were divided by 0.78, for temperature. A real drop lies on the products of its reaction, while this film lies on the unreacted crystal. The angle was not scored, and the height and any barrier are unchecked.", "properties": {}}, "known_limit": "The work to part is the strained film's, while the metal's surface energy is the unstrained one. The contact angle, the cap on the work of adhesion and any interface energy therefore mix the two, and may be biased where the strain changes the film's area by over 5%, as it does in this cell. The size of that bias wasn't calculated.", "warnings": ["This face's ending names its highest atoms, or an ionic crystal's highest cation, which needn't make up its whole outer plane.", "The film is perfectly ordered, and none of its elements is let gather at a face. Its contact angle is only formal."], "work_of_adhesion_J_per_m2": 4.72, "work_to_part_J_per_m2": 4.72, "work_to_part_before_sides_relax_J_per_m2": 5.56, "work_to_part_by_PET_MAD_J_per_m2": 4.11, "given_back_as_sides_relax_J_per_m2": {"film": 0.54, "ceramic": 0.3}, "contact_angle_degrees": 42, "metal_surface_energy_J_per_m2": 2.7, "ceramic_surface_energy_mean_of_both_faces_J_per_m2": 3.28, "first_layer_above_highest_ceramic_atom_angstrom": 1.75, "first_layer_to_nearest_ceramic_atom": {"Al–Ta": {"least_angstrom": 2.51, "mean_angstrom": 2.74, "film_atoms": 8, "film_atoms_near_the_least": 6, "near_means_within_angstrom": 0.35}, "Al–N": {"least_angstrom": 3.37, "mean_angstrom": 3.78, "film_atoms": 8, "film_atoms_near_the_least": 5, "near_means_within_angstrom": 0.35}, "Ru–Ta": {"least_angstrom": 2.4, "mean_angstrom": 2.58, "film_atoms": 8, "film_atoms_near_the_least": 7, "near_means_within_angstrom": 0.35}, "Ru–N": {"least_angstrom": 2.93, "mean_angstrom": 3.61, "film_atoms": 8, "film_atoms_near_the_least": 1, "near_means_within_angstrom": 0.35}}, "in_the_top_angstrom_of_a_cell_of_the_bare_face": "3 Ta", "area_angstrom2": 106.4, "film_principal_strains": [0.0537, 0.0068], "angle_as_laid_between_film_shortest_in_plane_bond_and_face_shortest_repeat_degrees": 0.0, "k_mesh": [5, 2, 1], "crystals": ["Ta₂N is indexed in P-31m, with a = 5.279 Å, c = 4.921 Å, as DFT relaxed it. It started from the Materials Project's entry mp-1079438, which PET-MAD relaxed first.", "RuAl is indexed in Pm-3m, with a = 2.977 Å, as DFT relaxed it. It started from the Crystallography Open Database's entry 1527371, which PET-MAD relaxed first."], "structure_relaxed_by_PET_MAD": {"cell_angstrom": [[1.931, -4.913, 0.0], [17.789, 9.826, 0.0], [0.0, 0.0, 28.149]], "elements": ["Ta", "Ta", "Ta", "Ta", "Ta", "Ta", "Ta", "Ta", "Ta", "N", "N", "N", "Ta", "Ta", "Ta", "N", "N", "N", "Ta", "Ta", "Ta", "N", "N", "N", "Ta", "Ta", "Ta", "Ta", "Ta", "Ta", "Ta", "Ta", "Ta", "Ta", "Ta", "Ta", "N", "N", "N", "Ta", "Ta", "Ta", "N", "N", "N", "Ta", "Ta", "Ta", "N", "N", "N", "Ta", "Ta", "Ta", "Ta", "Ta", "Ta", "Ta", "Ta", "Ta", "Ta", "Ta", "Ta", "N", "N", "N", "Ta", "Ta", "Ta", "N", "N", "N", "Ta", "Ta", "Ta", "N", "N", "N", "Ta", "Ta", "Ta", "Al", "Al", "Al", "Al", "Al", "Al", "Al", "Al", "Ru", "Ru", "Ru", "Ru", "Ru", "Ru", "Ru", "Ru", "Al", "Al", "Al", "Al", "Al", "Al", "Al", "Al", "Ru", "Ru", "Ru", "Ru", "Ru", "Ru", "Ru", "Ru", "Al", "Al", "Al", "Al", "Al", "Al", "Al", "Al", "Ru", "Ru", "Ru", "Ru", "Ru", "Ru", "Ru", "Ru", "Al", "Al", "Al", "Al", "Al", "Al", "Al", "Al", "Ru", "Ru", "Ru", "Ru", "Ru", "Ru", "Ru", "Ru"], "positions_angstrom": [[12.161, 3.204, 14.517], [17.586, 8.338, 14.538], [7.587, -1.89, 14.633], [9.367, 2.824, 14.146], [14.839, 7.655, 14.162], [4.586, -1.988, 14.23], [7.306, 0.82, 13.734], [12.558, 5.999, 13.948], [2.171, -3.706, 13.903], [9.344, 0.88, 13.251], [14.67, 5.71, 13.462], [2.241, 0.969, 13.346], [11.421, 0.746, 13.141], [16.844, 5.614, 13.286], [4.313, 0.802, 13.124], [12.956, 2.225, 12.853], [18.337, 7.166, 12.884], [5.864, 2.196, 12.74], [7.201, 3.849, 12.461], [14.393, 3.833, 12.614], [1.958, -0.986, 12.579], [9.32, 3.716, 12.197], [16.548, 3.718, 12.263], [4.101, -1.172, 12.259], [11.446, 3.554, 11.919], [16.775, 8.385, 11.906], [6.262, -1.376, 11.929], [9.154, 1.759, 11.334], [14.421, 6.641, 11.4], [3.881, -3.126, 11.381], [13.488, 1.499, 10.938], [18.806, 6.41, 10.949], [6.277, 1.487, 10.858], [9.188, 4.582, 10.241], [16.392, 4.574, 10.299], [3.902, -0.331, 10.278], [11.331, 4.453, 9.996], [18.548, 4.453, 9.996], [6.046, -0.46, 9.996], [8.183, -0.565, 9.728], [13.469, 4.348, 9.728], [0.966, -0.565, 9.728], [9.654, 0.958, 9.438], [14.94, 5.871, 9.438], [2.437, 0.958, 9.438], [11.115, 2.492, 9.107], [16.401, 7.405, 9.107], [5.829, -2.422, 9.107], [13.24, 2.412, 8.883], [18.526, 7.325, 8.883], [6.024, 2.412, 8.883], [8.162, 2.275, 8.646], [13.448, 7.188, 8.646], [2.876, -2.638, 8.646], [11.168, 5.369, 8.083], [18.385, 5.369, 8.083], [5.882, 0.456, 8.083], [9.98, 0.173, 7.452], [15.266, 5.086, 7.452], [2.764, 0.173, 7.452], [13.033, 3.26, 6.89], [18.319, 8.173, 6.89], [7.748, -1.654, 6.89], [7.951, 3.155, 6.614], [15.168, 3.155, 6.614], [2.665, -1.759, 6.614], [10.087, 3.144, 6.505], [15.373, 8.058, 6.505], [4.801, -1.769, 6.505], [11.641, 4.616, 6.042], [18.858, 4.616, 6.042], [6.356, -0.297, 6.042], [7.845, 1.229, 5.957], [13.131, 6.143, 5.957], [2.559, -3.684, 5.957], [9.898, 1.328, 5.5], [15.183, 6.242, 5.5], [2.681, 1.328, 5.5], [11.942, 1.009, 5.64], [17.228, 5.922, 5.64], [4.726, 1.009, 5.64], [8.76, -0.161, 16.381], [6.371, -2.881, 16.566], [10.492, 2.051, 16.54], [14.112, -0.188, 16.632], [17.47, 4.68, 16.279], [15.666, 2.129, 16.529], [19.099, 7.109, 16.526], [22.811, 4.585, 16.364], [9.609, -2.679, 16.14], [5.809, -0.224, 15.983], [11.582, -0.387, 16.128], [13.127, 2.178, 16.477], [18.321, 2.121, 16.298], [14.895, 4.542, 15.458], [20.149, 4.718, 16.49], [21.648, 7.013, 16.429], [10.437, -1.522, 18.4], [8.639, -3.973, 18.377], [12.142, 0.881, 18.496], [13.928, 3.429, 18.5], [19.258, 3.352, 18.496], [17.551, 0.918, 18.481], [20.991, 5.86, 18.604], [22.768, 8.34, 18.462], [7.661, -1.516, 18.314], [23.677, 5.804, 18.525], [9.45, 0.917, 18.472], [13.148, -1.535, 18.516], [16.587, 3.41, 18.422], [14.902, 0.953, 18.574], [18.272, 5.814, 18.47], [21.966, 3.412, 18.489], [8.557, -0.301, 20.544], [6.816, -2.757, 20.544], [10.298, 2.156, 20.544], [13.97, -0.301, 20.544], [17.452, 4.612, 20.544], [15.711, 2.156, 20.544], [19.192, 7.069, 20.544], [22.864, 4.612, 20.544], [9.523, -2.757, 20.544], [5.851, -0.301, 20.544], [11.264, -0.301, 20.544], [13.004, 2.156, 20.544], [18.417, 2.156, 20.544], [14.745, 4.612, 20.544], [20.158, 4.612, 20.544], [21.899, 7.069, 20.544], [10.393, -1.529, 22.649], [8.652, -3.986, 22.649], [12.134, 0.928, 22.649], [13.875, 3.384, 22.649], [19.287, 3.384, 22.649], [17.546, 0.928, 22.649], [21.028, 5.841, 22.649], [22.769, 8.297, 22.649], [7.687, -1.529, 22.649], [23.734, 5.841, 22.649], [9.428, 0.928, 22.649], [13.099, -1.529, 22.649], [16.581, 3.384, 22.649], [14.84, 0.928, 22.649], [18.322, 5.841, 22.649], [21.994, 3.384, 22.649]]}, "structure_relaxed_by_DFT": {"cell_angstrom": [[1.931, -4.913, 0.0], [17.789, 9.826, 0.0], [0.0, 0.0, 28.149]], "elements": ["Ta", "Ta", "Ta", "Ta", "Ta", "Ta", "Ta", "Ta", "Ta", "N", "N", "N", "Ta", "Ta", "Ta", "N", "N", "N", "Ta", "Ta", "Ta", "N", "N", "N", "Ta", "Ta", "Ta", "Ta", "Ta", "Ta", "Ta", "Ta", "Ta", "Ta", "Ta", "Ta", "N", "N", "N", "Ta", "Ta", "Ta", "N", "N", "N", "Ta", "Ta", "Ta", "N", "N", "N", "Ta", "Ta", "Ta", "Ta", "Ta", "Ta", "Ta", "Ta", "Ta", "Ta", "Ta", "Ta", "N", "N", "N", "Ta", "Ta", "Ta", "N", "N", "N", "Ta", "Ta", "Ta", "N", "N", "N", "Ta", "Ta", "Ta", "Al", "Al", "Al", "Al", "Al", "Al", "Al", "Al", "Ru", "Ru", "Ru", "Ru", "Ru", "Ru", "Ru", "Ru", "Al", "Al", "Al", "Al", "Al", "Al", "Al", "Al", "Ru", "Ru", "Ru", "Ru", "Ru", "Ru", "Ru", "Ru", "Al", "Al", "Al", "Al", "Al", "Al", "Al", "Al", "Ru", "Ru", "Ru", "Ru", "Ru", "Ru", "Ru", "Ru", "Al", "Al", "Al", "Al", "Al", "Al", "Al", "Al", "Ru", "Ru", "Ru", "Ru", "Ru", "Ru", "Ru", "Ru"], "positions_angstrom": [[12.192, 3.2, 14.515], [17.564, 8.283, 14.562], [7.478, -1.839, 14.579], [9.42, 2.805, 14.119], [14.838, 7.658, 14.142], [4.526, -2.068, 14.206], [7.331, 0.891, 13.702], [12.595, 5.973, 13.915], [2.141, -3.757, 13.848], [9.362, 0.849, 13.245], [14.651, 5.795, 13.264], [2.23, 0.906, 13.313], [11.457, 0.743, 13.148], [16.804, 5.64, 13.229], [4.325, 0.741, 13.107], [12.972, 2.229, 12.843], [18.306, 7.161, 12.871], [5.838, 2.197, 12.737], [7.227, 3.826, 12.416], [14.402, 3.84, 12.582], [1.971, -1.04, 12.551], [9.347, 3.726, 12.186], [16.551, 3.719, 12.246], [4.102, -1.2, 12.225], [11.472, 3.599, 11.914], [16.783, 8.454, 11.911], [6.249, -1.386, 11.898], [9.19, 1.751, 11.334], [14.434, 6.652, 11.368], [3.909, -3.154, 11.374], [13.476, 1.521, 10.92], [18.787, 6.426, 10.926], [6.277, 1.491, 10.848], [9.188, 4.565, 10.22], [16.392, 4.568, 10.268], [3.9, -0.352, 10.249], [11.331, 4.453, 9.996], [18.548, 4.453, 9.996], [6.046, -0.46, 9.996], [8.183, -0.565, 9.728], [13.469, 4.348, 9.728], [0.966, -0.565, 9.728], [9.654, 0.958, 9.438], [14.94, 5.871, 9.438], [2.437, 0.958, 9.438], [11.115, 2.492, 9.107], [16.401, 7.405, 9.107], [5.829, -2.422, 9.107], [13.24, 2.412, 8.883], [18.526, 7.325, 8.883], [6.024, 2.412, 8.883], [8.162, 2.275, 8.646], [13.448, 7.188, 8.646], [2.876, -2.638, 8.646], [11.168, 5.369, 8.083], [18.385, 5.369, 8.083], [5.882, 0.456, 8.083], [9.98, 0.173, 7.452], [15.266, 5.086, 7.452], [2.764, 0.173, 7.452], [13.033, 3.26, 6.89], [18.319, 8.173, 6.89], [7.748, -1.654, 6.89], [7.951, 3.155, 6.614], [15.168, 3.155, 6.614], [2.665, -1.759, 6.614], [10.087, 3.144, 6.505], [15.373, 8.058, 6.505], [4.801, -1.769, 6.505], [11.641, 4.616, 6.042], [18.858, 4.616, 6.042], [6.356, -0.297, 6.042], [7.845, 1.229, 5.957], [13.131, 6.143, 5.957], [2.559, -3.684, 5.957], [9.898, 1.328, 5.5], [15.183, 6.242, 5.5], [2.681, 1.328, 5.5], [11.942, 1.009, 5.64], [17.228, 5.922, 5.64], [4.726, 1.009, 5.64], [8.742, -0.237, 16.38], [6.424, -2.998, 16.537], [10.465, 1.936, 16.498], [14.113, -0.291, 16.637], [17.454, 4.592, 16.285], [15.662, 1.984, 16.486], [19.107, 7.021, 16.472], [22.831, 4.467, 16.346], [9.514, -2.739, 16.049], [5.811, -0.347, 15.968], [11.547, -0.515, 16.141], [13.06, 2.001, 16.403], [18.34, 2.044, 16.294], [14.876, 4.365, 15.809], [20.172, 4.643, 16.497], [21.668, 6.891, 16.414], [10.403, -1.605, 18.374], [8.622, -4.061, 18.349], [12.114, 0.776, 18.476], [13.935, 3.333, 18.409], [19.257, 3.248, 18.476], [17.532, 0.786, 18.426], [20.984, 5.779, 18.588], [22.762, 8.244, 18.421], [7.65, -1.608, 18.308], [23.669, 5.707, 18.489], [9.408, 0.847, 18.45], [13.134, -1.646, 18.477], [16.594, 3.286, 18.39], [14.877, 0.862, 18.542], [18.268, 5.715, 18.419], [21.961, 3.322, 18.448], [8.542, -0.394, 20.5], [6.801, -2.851, 20.5], [10.283, 2.062, 20.5], [13.954, -0.394, 20.5], [17.436, 4.519, 20.5], [15.695, 2.062, 20.5], [19.177, 6.976, 20.5], [22.849, 4.519, 20.5], [9.507, -2.851, 20.5], [5.836, -0.394, 20.5], [11.248, -0.394, 20.5], [12.989, 2.062, 20.5], [18.402, 2.062, 20.5], [14.73, 4.519, 20.5], [20.142, 4.519, 20.5], [21.883, 6.976, 20.5], [10.378, -1.622, 22.605], [8.637, -4.079, 22.605], [12.119, 0.834, 22.605], [13.86, 3.291, 22.605], [19.272, 3.291, 22.605], [17.531, 0.834, 22.605], [21.013, 5.747, 22.605], [22.754, 8.204, 22.605], [7.671, -1.622, 22.605], [23.719, 5.747, 22.605], [9.412, 0.834, 22.605], [13.084, -1.622, 22.605], [16.566, 3.291, 22.605], [14.825, 0.834, 22.605], [18.307, 5.747, 22.605], [21.978, 3.291, 22.605]]}, "notes_on_the_results": {"warnings": ["By PET-MAD's energies of known phases, these two would react, by 0.15 eV an atom. This is their contact before any new phase has grown."]}, "run_times": ["search of a film's placings with PET-MAD (145 atoms): 85 s on 16 vCPUs (Intel Xeon).", "r²SCAN+rVV10 relaxation of a slab, 5 runs (64 to 145 atoms): 118 to 1,296 s each on 16 vCPUs (AMD EPYC, Intel Xeon)."]}